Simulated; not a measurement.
{"formula": "Ge2V2O7", "space_group": "C2/c", "property": "magnetic ground state among collinear orders", "method": {"name": "r²SCAN+U (U = 1 eV on V)", "program": "dft", "known_error": "On oxides and halides with a U in our tests, it told rightly whether a magnet has a net moment or is an antiferromagnet in 158 of 184, missed measured ordered moments by 0.3 μB on average, and gave an order to 10 of 11 that really have none. Its competing phases and elements may have used one too. Put on one zero, their energies agreed within 0.13 meV per atom in nine of ten, but about one magnetic run in fifty ended in another state."}, "notes": ["The moments are spins alone, and a site's is that within a sphere whose radius is about 0.4 of its atom's shortest bond.", "In our tests on oxides, the gap in r²SCAN with a U missed measured ones by 0.5 eV on average, and was about as often too wide as too narrow."], "caution": "Some of these results are doubtful; see the notes after them.", "values": {"magnetic_order": "antiferromagnetic", "kind_of_order_is_decided_in_this_method": true, "net_moment_μB_per_formula_unit": 0.0, "site_moments_μB": {"V": [1.45, -1.45]}, "list_of_orders": [{"order": "parallel spins", "energy_meV_per_magnetic_atom": 0}, {"order": "spins opposed in half of the V–V pairs at 3.05 Å and none at 4.36 Å", "energy_meV_per_magnetic_atom": 0.0}, {"order": "spins opposed in half of the V–V pairs at 3.05 Å and all at 4.36 Å", "energy_meV_per_magnetic_atom": 0.3}, {"order": "spins opposed in 3/8 of the V–V pairs at 3.05 Å and none at 4.36 Å", "energy_meV_per_magnetic_atom": 1.0}, {"order": "the ground state's order (spins opposed in all of the V–V pairs at 3.05 Å and all at 4.36 Å)", "energy_meV_per_magnetic_atom": 1.8}]}, "structure": {"cell": {"a": 7.238, "b": 8.256, "c": 9.985, "beta": 110.05}, "sites": [["Ge", "8f", 0.1966, -0.0024, 0.2058], ["V", "8f", 0.0529, 0.3268, 0.9795], ["O", "4e", 0, 0.0752, 0.25], ["O", "8f", 0.099, 0.4776, 0.1354], ["O", "8f", 0.1482, 0.1833, 0.6152], ["O", "8f", 0.245, 0.1518, 0.099]], "relaxed_in": "r²SCAN+U (U = 1 eV on V)", "starting_structure": "a calculated one from the Materials Project"}, "ground_state": {"method": "r²SCAN+U", "program": "dft", "energy_above_hull_meV_per_atom": 58}, "notes_on_the_results": {"notes": ["By their coarse meshes of k-points, the list's energies can be several meV off.", "Spins are opposed in all of the V–V pairs at 3.02 Å and in all at 4.38 Å. The spins form alternating (1 0 −1) layers, 1.0 to 2.4 Å apart.", "This is the lowest state found from 12 collinear starts. The list's distances and energies, per V, are from rougher runs with fewer k-points, on the structure relaxed from parallel spins. With the two compared states relaxed and with the full k-points, this state lies 3.0 meV per V below parallel spins. The list leaves out further states, from +1.5 up.", "The electrons with a U may settle in several states, and this is the lowest that a search found in this cell."]}}